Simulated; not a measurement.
{"film": "amorphous TiSi₂O₆", "guest": "Na", "method": "Plane-wave PAW DFT in our DFT code, at Γ, in fixed periodic cells with one added atom of the guest. Many starts were proposed by a learned potential, and r²SCAN found every structure here, with a cutoff of 330 eV, coarse grids and a held total spin. Energies are single points at those structures, with a free spin and the program's search for lower electronic states, in r²SCAN, r²SCAN+rVV10 and PBEsol at 570 eV, and in HSE06 and DD-PBE0 at 510 eV. (The cutoffs are smooth, and the program's warnings quote their upper ends, 10% higher.) Another method may prefer another site, spin or path than r²SCAN's. DD-PBE0 is PBE0 with 1/ε∞ of exact exchange, here 0.37. A full shell with a wide gap was tested for a magnetic state only in r²SCAN. There is no spin–orbit coupling, and no thermal or zero-point term. A cell's highest filled and lowest empty Kohn–Sham levels are given where they lie at the guest, shifted for its images, which can put them outside the gap.", "cells": "The film is modelled by 5 periodic cells, with no surface, which were chosen from 8 for a low energy and a wide gap. They were quenched from the melt, with springs to keep hot anions from pairing: 3 by the learned potential NEP89, under 1 GPa, at a median of about 10 K/ps and 2 by the learned potential PET-MAD-S 1.6 at a median of about 300 K/ps. The learned potential PET-MAD-S 1.6 then annealed each briefly and kept whichever of 210 or more local disturbances lowered it, and r²SCAN+rVV10 relaxed it to zero stress. This record uses 2 of them.", "check_against_measurements": "We found no measured energy of solution or charge level to check these against. Ten ions' bonds in silica, two silicate glasses and As₂Se₃ were a mean of 3.7% from those in X-ray absorption, and mostly too long, which missed our mark of 3%. The measured ions have compensating charges nearby, which these lack, and six are in a glass of another composition.", "known_errors": "Cells scatter by a median 0.14 eV, and in 10 trials another seed's first search moved the stablest energy by a mean of 0.15 eV (each about 6% of a typical one), and at worst by 0.65 eV. In cells four times as large, 9 energies at charge +1 moved by a mean of 0.02 eV (about 1%), 16 at +2 by 0.10 eV (2%), and 10 at higher charges by 0.25 eV (5%), and at worst by 0.53 eV. About a tenth of charged sites have a potential that is centred away from the guest, and can be further off. VASP's r²SCAN, at the same structures, differed from 21 energies of solution by a mean of 0.04 eV (1.5%). A search twice as hard found a site over 0.1 eV lower for 16 of 81 charges, and ended that much higher for 3. Real films have rarer and deeper sites, and other defects, than a few small cells do, and their density may differ.", "film_alone": {"atoms_in_a_cell": {"O": 72, "Si": 24, "Ti": 12}, "density_g_per_cm3": 2.47, "r²SCAN_permittivity_at_Γ_as_a_median_of_three_cells": {"static": 5.7, "optical": 2.7}, "gap_at_Γ_eV": {"r²SCAN": 3.78, "r²SCAN+rVV10": 3.78, "PBEsol": 3.38, "HSE06": 5.08, "DD-PBE0": 7.1}}, "definitions": "An energy of solution is that of moving one atom from its own crystal (bcc Na, relaxed in each semilocal method on a dense mesh), or from the vacuum, to the lowest site found in a cell. Any electrons go to or from the middle of that method's gap. A real contact sets another Fermi level, and each eV higher adds the charge × 1 eV, so a negative energy needn't mean that the metal dissolves. A charge is the whole cell's, and needn't be the guest's oxidation state. Its images are corrected by Kumagai and Oba's scheme. Charges from 0 to +1 were tried. A learned potential relaxed over 100 starts in a cell, in its voids and its bonds, and at each charge r²SCAN relaxed the lowest few and some others. The guest replaces no atom, so a slow reaction with the film could end lower. A charge has values only if r²SCAN leaves no loose electron, hole or spin in the film in at least half of the cells, though the film's own bonds may take up or give a pair of electrons. A level under 0 or over the gap lies in a band. Two of the film's atoms count as bonded up to 0.33 Å over their covalent radii's sum, unless both are Si, Ge, B or P and they share two or more N, O or C neighbours. A bond is listed as broken or made only if their distance also changes by over 0.5 Å, and a metal's contacts with metals, Si or Ge aren't listed.", "stablest_charge_at_mid-gap": {"r²SCAN": "+1", "r²SCAN+rVV10": "+1", "PBEsol": "+1", "HSE06": "+1", "DD-PBE0": "+1"}, "its_mean_energy_of_solution_eV": {"from_its_crystal": {"r²SCAN": -3.1, "r²SCAN+rVV10": -3.17, "PBEsol": -2.79}, "from_the_free_atom": {"r²SCAN": -4.17, "r²SCAN+rVV10": -4.31, "PBEsol": -3.94, "HSE06": -4.1, "DD-PBE0": -4.29}}, "references'_moments_μB": {"the_free_atom": 1.0}, "methods_agree_on": {"the_sign_from_its_crystal": true, "the_sign_from_the_free_atom": true}, "by_charge": {"+1": {"mean_from_its_crystal_eV": {"r²SCAN": -3.1, "r²SCAN+rVV10": -3.17, "PBEsol": -2.79}, "mean_from_the_free_atom_eV": {"r²SCAN": -4.17, "r²SCAN+rVV10": -4.31, "PBEsol": -3.94, "HSE06": -4.1, "DD-PBE0": -4.29}, "r²SCAN_lowest_sites": {"cell 1": {"from_its_crystal_eV": -2.97, "charge_correction_in_that_eV": 0.3, "film's_bonds_changed": "none", "neighbours_Å": "O 2.38, O 2.40, O 2.42, O 2.43, O 2.83", "guest's_Bader_charge_e": 0.91, "cell's_moment_μB": 0, "atoms_within_3.6_Å_of_the_guest_xyz": "O -2.18 -0.91 0.33; O -1.23 1.76 -1.07; O 1.15 1.30 1.69; O 1.14 1.15 -1.82; O -1.43 1.83 1.61; Si -0.22 1.45 2.59; Si 0.00 2.30 -1.92; Si -1.99 -2.28 -0.54; O 2.31 -1.11 -1.72; O -0.63 -3.04 -0.06; O -0.46 -0.02 3.23; Si 2.01 0.13 -2.72; O -1.96 -1.95 -2.11; Ti -2.39 2.62 0.23"}, "cell 2": {"from_its_crystal_eV": -3.22, "charge_correction_in_that_eV": 0.3, "film's_bonds_changed": "none", "neighbours_Å": "O 2.44, O 2.46, O 2.47, O 2.53, O 2.57", "guest's_Bader_charge_e": 0.92, "cell's_moment_μB": 0, "atoms_within_3.6_Å_of_the_guest_xyz": "O 0.20 -0.89 -2.26; O 0.58 -2.38 -0.19; O 1.25 2.10 -0.33; O -1.49 0.69 1.92; O -2.45 0.14 -0.76; Si 0.85 -2.32 -1.78; Ti -2.93 0.89 0.82; O 0.83 2.31 2.24; O -0.14 -2.61 2.26; Si 1.74 2.90 1.04; Si 0.03 -3.45 0.92"}}}}, "charges_with_no_value": {"0": "In r²SCAN an electron lies in the film, away from the guest, in most or all of the cells."}, "run_times": ["the guest's starting places, by geometry alone, 2 runs: 12 s each on 4 vCPUs (Intel Xeon).", "relaxations with a learned potential, and not DFT, 8 runs (109 atoms): 7 to 28 s each on one shared H100.", "relaxations at each charge, in r²SCAN at the searches' cutoff, in our DFT code, 2 runs (109 atoms): 747 to 759 s each on 8 vCPUs (AMD EPYC 9755).", "single points in r²SCAN, then r²SCAN+rVV10, then PBEsol, with the search for lower states, in our DFT code, 4 runs (108 to 109 atoms): 96 to 174 s each on 8 vCPUs (AMD EPYC, Intel Xeon).", "single points in HSE06, then DD-PBE0, with the search for lower states, in our DFT code, 2 runs (108 atoms): 19 to 23 s each on one H200.", "single points in HSE06, then DD-PBE0, with the search for lower states, in our DFT code, 2 runs (109 atoms): 17 to 18 s each on one H100.", "relaxations of the film with the guest taken out, in r²SCAN at the searches' cutoff, in our DFT code, 2 runs (108 atoms): 52 to 192 s each on 4 vCPUs (AMD EPYC 9755, Intel Xeon).", "the free atom in r²SCAN, in our DFT code (1 atoms): 24 s on 8 vCPUs (AMD EPYC).", "the free atom in r²SCAN+rVV10, in our DFT code (1 atoms): 30 s on 8 vCPUs (AMD EPYC).", "the free atom in PBEsol, in our DFT code (1 atoms): 10 s on 8 vCPUs (AMD EPYC).", "the free atom in HSE06, in our DFT code (1 atoms): 23 s on 8 vCPUs (AMD EPYC).", "the free atom in DD-PBE0, in our DFT code (1 atoms): 25 s on 8 vCPUs (AMD EPYC).", "the guest's own crystal, relaxed in r²SCAN, in our DFT code (1 atoms): 10 s on 8 vCPUs (AMD EPYC).", "the guest's own crystal, relaxed in r²SCAN+rVV10, in our DFT code (1 atoms): 10 s on 8 vCPUs (AMD EPYC).", "the guest's own crystal, relaxed in PBEsol, in our DFT code (1 atoms): 8 s on 8 vCPUs (AMD EPYC)."]}